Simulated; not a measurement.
{"series": "The ions of Cr(O)X2, in the gas", "what_changes": "the ligand X", "about": "These values are gathered from the members' own records, and the series may have further members that aren't given here. A pair of members is compared in the methods that have both. The methods disagree on it if two put it in opposite orders, each by more than any stated margin, and it's otherwise too close to tell if one is within that margin. Signs are counted likewise. A percentage is null where the mean size is within the margin. Agreement between methods doesn't show that they're right.", "quantities": [{"quantity": "the vertical ionisation energy, in eV", "methods_and_checks": ["Single points in PySCF, in a triple-zeta basis with diffuse functions (quadruple zeta for CCSD(T)), on ωB97X-D3(BJ) structures, with a shared spin–orbit shift and, unless the value is vertical, zero-point energy. A member may never have been made. The check that follows covers only the members that are marked as within it. On 24 measured vertical ionisation energies of transition metals' compounds (d⁰ and d¹⁰ halides and oxides, metallocenes and two carbonyls), ωB97M-V is off by a mean of 0.22 eV (2.3%), which passes the limit of 5% that was set beforehand, as do its trends."], "members": [{"member": "CrOF2 (X = F)", "note": "In the reference determinant of CCSD(T), CrOF2⁺ at the neutral's structure is a mixture of spins (⟨S²⟩ is 1.31, against 0.75 for a pure doublet), which makes CCSD(T) and B2GP-PLYP-D3(BJ) less sure. In the reference determinant of B2GP-PLYP-D3(BJ), CrOF2 is a mixture of spins (⟨S²⟩ is 2.41, against 2.00 for a pure triplet), which makes B2GP-PLYP-D3(BJ) less sure.", "ωB97M-V": 11.77, "PBE0-D3(BJ)": 11.73, "r²SCAN-D4": 11.2, "B2GP-PLYP-D3(BJ)": 12.14, "CCSD(T)": 11.75}, {"member": "CrOCl2 (X = Cl)", "note": "In ωB97M-V, CrOCl2⁺ at the neutral's structure is a mixture of spins (⟨S²⟩ is 1.06, against 0.75 for a pure doublet), and no energy is corrected for that. In the reference determinant of B2GP-PLYP-D3(BJ), CrOCl2 is a mixture of spins (⟨S²⟩ is 2.37, against 2.00 for a pure triplet), which makes B2GP-PLYP-D3(BJ) less sure.", "ωB97M-V": 10.96, "PBE0-D3(BJ)": 10.72, "r²SCAN-D4": 10.19, "B2GP-PLYP-D3(BJ)": 11.36, "CCSD(T)": 10.79}, {"member": "CrOBr2 (X = Br)", "note": "In ωB97M-V, CrOBr2⁺ at the neutral's structure is a mixture of spins (⟨S²⟩ is 1.39, against 0.75 for a pure doublet), and no energy is corrected for that. In the reference determinant of CCSD(T), CrOBr2 is a mixture of spins (⟨S²⟩ is 2.16, against 2.00 for a pure triplet), which makes CCSD(T) and B2GP-PLYP-D3(BJ) less sure.", "ωB97M-V": 10.41, "PBE0-D3(BJ)": 10.13, "r²SCAN-D4": 9.69, "B2GP-PLYP-D3(BJ)": 10.69, "CCSD(T)": 10.23}], "agreement": {"margin": 0.05, "all methods": {"on_each_member's_sign": {"agree": 3, "disagree": 0}, "on_each_pair's_order": {"agree": 3, "disagree": 0}}, "PBE0-D3(BJ) against ωB97M-V": {"on_each_member's_sign": {"agree": 3, "disagree": 0}, "on_each_pair's_order": {"agree": 3, "disagree": 0}, "mean_difference": -0.187, "mean_absolute_difference_as_percent_of_the_mean_size": 1.7, "mean_absolute_difference_in_changes_between_members_as_percent_of_their_mean_size": 17.6}, "r²SCAN-D4 against ωB97M-V": {"on_each_member's_sign": {"agree": 3, "disagree": 0}, "on_each_pair's_order": {"agree": 3, "disagree": 0}, "mean_difference": -0.687, "mean_absolute_difference_as_percent_of_the_mean_size": 6.2, "mean_absolute_difference_in_changes_between_members_as_percent_of_their_mean_size": 14.7}, "B2GP-PLYP-D3(BJ) against ωB97M-V": {"on_each_member's_sign": {"agree": 3, "disagree": 0}, "on_each_pair's_order": {"agree": 3, "disagree": 0}, "mean_difference": 0.35, "mean_absolute_difference_as_percent_of_the_mean_size": 3.2, "mean_absolute_difference_in_changes_between_members_as_percent_of_their_mean_size": 8.8}, "CCSD(T) against ωB97M-V": {"on_each_member's_sign": {"agree": 3, "disagree": 0}, "on_each_pair's_order": {"agree": 3, "disagree": 0}, "mean_difference": -0.123, "mean_absolute_difference_as_percent_of_the_mean_size": 1.1, "mean_absolute_difference_in_changes_between_members_as_percent_of_their_mean_size": 11.8}}}, {"quantity": "the adiabatic ionisation energy, in eV", "methods_and_checks": ["Single points in PySCF, in a triple-zeta basis with diffuse functions (quadruple zeta for CCSD(T)), on ωB97X-D3(BJ) structures, with a shared spin–orbit shift and, unless the value is vertical, zero-point energy. A member may never have been made. Each ion has the lowest form that any start reached. Other isomers weren't searched for, and may lie lower. The check that follows covers only the members that are marked as within it. On 23 measured adiabatic ionisation energies of transition metals' compounds (small oxides, carbonyls, Cp compounds and three monofluorides), ωB97M-V is off by a mean of 0.22 eV (2.9%), which passes the limit of 5% that was set beforehand, as do its trends."], "members": [{"member": "CrOF2 (X = F)", "note": "In the reference determinant of B2GP-PLYP-D3(BJ), CrOF2 is a mixture of spins (⟨S²⟩ is 2.41, against 2.00 for a pure triplet), which makes B2GP-PLYP-D3(BJ) less sure. In the reference determinant of CCSD(T), CrOF2⁺ is a mixture of spins (⟨S²⟩ is 1.07, against 0.75 for a pure doublet), which makes CCSD(T) less sure.", "ωB97M-V": 11.35, "PBE0-D3(BJ)": 11.29, "r²SCAN-D4": 10.74, "B2GP-PLYP-D3(BJ)": 10.31, "CCSD(T)": 11.21}, {"member": "CrOCl2 (X = Cl)", "note": "CCSD(T) is unsure, since its triples move it by 0.67 eV for this value. In the reference determinant of B2GP-PLYP-D3(BJ), CrOCl2 is a mixture of spins (⟨S²⟩ is 2.37, against 2.00 for a pure triplet), which makes B2GP-PLYP-D3(BJ) less sure. Its own record has more doubts.", "ωB97M-V": 10.71, "PBE0-D3(BJ)": 10.55, "r²SCAN-D4": 10.04, "B2GP-PLYP-D3(BJ)": 10.78, "CCSD(T)": 10.39}, {"member": "CrOBr2 (X = Br)", "note": "In the reference determinant of CCSD(T), CrOBr2 is a mixture of spins (⟨S²⟩ is 2.16, against 2.00 for a pure triplet), which makes CCSD(T) and B2GP-PLYP-D3(BJ) less sure. In ωB97M-V, CrOBr2⁺ is a mixture of spins (⟨S²⟩ is 0.98, against 0.75 for a pure doublet), and no energy is corrected for that.", "ωB97M-V": 10.35, "PBE0-D3(BJ)": 10.13, "r²SCAN-D4": 9.63, "B2GP-PLYP-D3(BJ)": 10.58, "CCSD(T)": 10.11}], "agreement": {"margin": 0.05, "all methods": {"on_each_member's_sign": {"agree": 3, "disagree": 0}, "on_each_pair's_order": {"agree": 1, "disagree": 2}}, "PBE0-D3(BJ) against ωB97M-V": {"on_each_member's_sign": {"agree": 3, "disagree": 0}, "on_each_pair's_order": {"agree": 3, "disagree": 0}, "mean_difference": -0.147, "mean_absolute_difference_as_percent_of_the_mean_size": 1.4, "mean_absolute_difference_in_changes_between_members_as_percent_of_their_mean_size": 16.0}, "r²SCAN-D4 against ωB97M-V": {"on_each_member's_sign": {"agree": 3, "disagree": 0}, "on_each_pair's_order": {"agree": 3, "disagree": 0}, "mean_difference": -0.667, "mean_absolute_difference_as_percent_of_the_mean_size": 6.2, "mean_absolute_difference_in_changes_between_members_as_percent_of_their_mean_size": 11.0}, "B2GP-PLYP-D3(BJ) against ωB97M-V": {"on_each_member's_sign": {"agree": 3, "disagree": 0}, "on_each_pair's_order": {"agree": 1, "disagree": 2}, "mean_difference": -0.247, "mean_absolute_difference_as_percent_of_the_mean_size": 4.1, "mean_absolute_difference_in_changes_between_members_as_percent_of_their_mean_size": 127.0}, "CCSD(T) against ωB97M-V": {"on_each_member's_sign": {"agree": 3, "disagree": 0}, "on_each_pair's_order": {"agree": 3, "disagree": 0}, "mean_difference": -0.233, "mean_absolute_difference_as_percent_of_the_mean_size": 2.2, "mean_absolute_difference_in_changes_between_members_as_percent_of_their_mean_size": 18.0}}}, {"quantity": "the adiabatic electron affinity, in eV", "methods_and_checks": ["Single points in PySCF, in a triple-zeta basis with diffuse functions (quadruple zeta for CCSD(T)), on ωB97X-D3(BJ) structures, with a shared spin–orbit shift and, unless the value is vertical, zero-point energy. A member may never have been made. Each ion has the lowest form that any start reached. Other isomers weren't searched for, and may lie lower. The check that follows covers only the members that are marked as within it. On 36 measured adiabatic electron affinities of transition metals' compounds (mostly oxides and carbonyls, with only two halides), ωB97M-V is off by a mean of 0.20 eV (9.8%), which passes the limit of 12% that was set beforehand, as do its trends."], "members": [{"member": "CrOF2 (X = F)", "note": "In the reference determinant of B2GP-PLYP-D3(BJ), CrOF2 is a mixture of spins (⟨S²⟩ is 2.41, against 2.00 for a pure triplet), which makes B2GP-PLYP-D3(BJ) less sure.", "ωB97M-V": 2.46, "PBE0-D3(BJ)": 2.35, "r²SCAN-D4": 2.03, "B2GP-PLYP-D3(BJ)": 2.59, "CCSD(T)": 2.21}, {"member": "CrOCl2 (X = Cl)", "note": "In the reference determinant of B2GP-PLYP-D3(BJ), CrOCl2 is a mixture of spins (⟨S²⟩ is 2.37, against 2.00 for a pure triplet), which makes B2GP-PLYP-D3(BJ) less sure.", "ωB97M-V": 3.06, "PBE0-D3(BJ)": 2.91, "r²SCAN-D4": 2.6, "B2GP-PLYP-D3(BJ)": 2.88, "CCSD(T)": 2.77}, {"member": "CrOBr2 (X = Br)", "note": "In the reference determinant of CCSD(T), CrOBr2 is a mixture of spins (⟨S²⟩ is 2.16, against 2.00 for a pure triplet), which makes CCSD(T) and B2GP-PLYP-D3(BJ) less sure.", "ωB97M-V": 3.19, "PBE0-D3(BJ)": 3.01, "r²SCAN-D4": 2.69, "B2GP-PLYP-D3(BJ)": 2.88, "CCSD(T)": 2.89}], "agreement": {"margin": 0.05, "all methods": {"on_each_member's_sign": {"agree": 3, "disagree": 0}, "on_each_pair's_order": {"agree": 2, "disagree": 0, "too_close_to_tell": 1}}, "PBE0-D3(BJ) against ωB97M-V": {"on_each_member's_sign": {"agree": 3, "disagree": 0}, "on_each_pair's_order": {"agree": 3, "disagree": 0}, "mean_difference": -0.147, "mean_absolute_difference_as_percent_of_the_mean_size": 5.1, "mean_absolute_difference_in_changes_between_members_as_percent_of_their_mean_size": 9.6}, "r²SCAN-D4 against ωB97M-V": {"on_each_member's_sign": {"agree": 3, "disagree": 0}, "on_each_pair's_order": {"agree": 3, "disagree": 0}, "mean_difference": -0.463, "mean_absolute_difference_as_percent_of_the_mean_size": 16.0, "mean_absolute_difference_in_changes_between_members_as_percent_of_their_mean_size": 9.6}, "B2GP-PLYP-D3(BJ) against ωB97M-V": {"on_each_member's_sign": {"agree": 3, "disagree": 0}, "on_each_pair's_order": {"agree": 2, "disagree": 0, "too_close_to_tell": 1}, "mean_difference": -0.12, "mean_absolute_difference_as_percent_of_the_mean_size": 7.1, "mean_absolute_difference_in_changes_between_members_as_percent_of_their_mean_size": 60.3}, "CCSD(T) against ωB97M-V": {"on_each_member's_sign": {"agree": 3, "disagree": 0}, "on_each_pair's_order": {"agree": 3, "disagree": 0}, "mean_difference": -0.28, "mean_absolute_difference_as_percent_of_the_mean_size": 9.6, "mean_absolute_difference_in_changes_between_members_as_percent_of_their_mean_size": 6.8}}}, {"quantity": "the peak of the total cross section for ionisation by electrons, in Å²", "methods_and_checks": ["The binary-encounter-Bethe (BEB) model, on PySCF's Hartree–Fock orbitals with its threshold moved to DFT's ionisation energy, or on G₀W₀'s levels from ωB97X-D3(BJ). Both have core potentials beyond Ne. On 1 measured peak cross section of a transition metal's compound, BEB on Hartree–Fock's levels is off by 0.30 Å² (2.0%), but that is too few to judge."], "members": [{"member": "CrOF2 (X = F)", "note": "In the reference determinant of B2GP-PLYP-D3(BJ), CrOF2 is a mixture of spins (⟨S²⟩ is 2.41, against 2.00 for a pure triplet), which makes B2GP-PLYP-D3(BJ) less sure.", "BEB on Hartree–Fock's levels": 5.76, "BEB on G₀W₀'s levels": 7.1}, {"member": "CrOCl2 (X = Cl)", "note": "In the reference determinant of B2GP-PLYP-D3(BJ), CrOCl2 is a mixture of spins (⟨S²⟩ is 2.37, against 2.00 for a pure triplet), which makes B2GP-PLYP-D3(BJ) less sure.", "BEB on Hartree–Fock's levels": 9.85, "BEB on G₀W₀'s levels": 11.2}, {"member": "CrOBr2 (X = Br)", "note": "In the reference determinant of CCSD(T), CrOBr2 is a mixture of spins (⟨S²⟩ is 2.16, against 2.00 for a pure triplet), which makes CCSD(T) and B2GP-PLYP-D3(BJ) less sure.", "BEB on Hartree–Fock's levels": 11.5, "BEB on G₀W₀'s levels": 12.8}], "agreement": {"BEB on G₀W₀'s levels against BEB on Hartree–Fock's levels": {"on_each_member's_sign": {"agree": 3, "disagree": 0}, "on_each_pair's_order": {"agree": 3, "disagree": 0}, "mean_difference": 1.33, "mean_absolute_difference_as_percent_of_the_mean_size": 14.7, "mean_absolute_difference_in_changes_between_members_as_percent_of_their_mean_size": 0.9}}}, {"quantity": "the mean static electronic polarisability, in Å³", "methods_and_checks": ["ωB97M-V without its VV10 term, in PySCF, with all electrons in x2c-TZVPPall and diffuse functions. The polarisability is the electronic part alone, from the dipole in small static fields. The check that follows covers only the members that are marked as within it. On 16 measured polarisabilities (of hydrides, halides, three metallocenes and OsO4), ωB97M-V is off by a mean of 0.31 Å³ (3.6%), which passes the limit of 6% that was set beforehand, as do its trends."], "members": [{"member": "CrOF2 (X = F)", "note": "In the reference determinant of B2GP-PLYP-D3(BJ), CrOF2 is a mixture of spins (⟨S²⟩ is 2.41, against 2.00 for a pure triplet), which makes B2GP-PLYP-D3(BJ) less sure.", "ωB97M-V": 4.8}, {"member": "CrOCl2 (X = Cl)", "note": "In the reference determinant of B2GP-PLYP-D3(BJ), CrOCl2 is a mixture of spins (⟨S²⟩ is 2.37, against 2.00 for a pure triplet), which makes B2GP-PLYP-D3(BJ) less sure.", "ωB97M-V": 9.45}, {"member": "CrOBr2 (X = Br)", "note": "In the reference determinant of CCSD(T), CrOBr2 is a mixture of spins (⟨S²⟩ is 2.16, against 2.00 for a pure triplet), which makes CCSD(T) and B2GP-PLYP-D3(BJ) less sure.", "ωB97M-V": 11.9}]}]}